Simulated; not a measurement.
{"formula": "SrTiO3", "space_group": "P4mm", "property": "pair of antisites", "of": {"defect": "Sr and Ti on each other's sites", "ends_as": "another defect, in which an exchanged atom lies far from the site that it was given", "charge": 0}, "method": {"name": "r²SCAN supercell, relaxed in a fixed cell", "program": "dft", "known_error": "It wasn't checked against measurement; in seven tests a larger cell changed it by up to 0.34 eV, and may change it by more where the two atoms aren't neighbours or leave their sites."}, "notes": ["Two nearby atoms of unlike elements, from among Sr and Ti, were exchanged in a supercell of 80 atoms that repeats every 11.0 Å, and all atoms were relaxed in the fixed cell.", "Only the neutral defect was calculated, though in a crystal with a gap a charged one may cost less.", "The remaining notes are on the crystal's structure and ground state.", "The gap in r²SCAN is typically 20 to 30% too narrow, by our tests."], "caution": "Some of these results are doubtful; see the notes after them.", "structure": {"cell": {"a": 3.904, "c": 3.922}, "sites": [["Sr", "1a", 0, 0, 0], ["Ti", "1b", 0.5, 0.5, 0.4965], ["O", "1b", 0.5, 0.5, 0.0161], ["O", "2c", 0.5, 0, 0.516]], "relaxed_in": "r²SCAN", "starting_structure": "a calculated one from the Open Quantum Materials Database"}, "values": {"energy_to_exchange_two_nearby_atoms_eV": 6.16}, "ground_state": {"method": "r²SCAN", "program": "dft", "energy_above_hull_meV_per_atom": 0, "magnetic_order": "none"}, "notes_on_the_results": {"notes": ["The cheapest pair is Sr–Ti (3.38 Å), whose exchange takes 6.16 eV.", "The exchanged Ti ends 1.2 Å from the site that it was given, so the energy is that of what the swap turns into, and not of a plain pair of antisites. The distances that shorten by 0.4 Å or more, to under 3.6 Å, are 1 O–Ti from 2.76 to 1.81 Å, 1 Sr–Ti from 3.92 to 3.03 Å, 4 O–Ti from 2.72 to 1.96 Å, 1 Ti–Ti from 3.39 to 2.78 Å, 6 O–O from 3.92 to 3.15 Å, 2 O–O from 3.90 to 3.29 Å and 10 more, which may include new bonds. Besides, 1 Ti and 3 O move by 0.6 to 1.2 Å.", "The crystal's gap in r²SCAN is 2.28 eV, and the swap leaves no level deep in it, and no free electrons or holes.", "The swap is set against the supercell relaxed without it, which lies 0.02 eV under the undistorted crystal. A learned potential (PET-OMat) gave DFT its first guesses. It finds the crystal itself ready to distort, as DFT does, so it didn't look for other minima, and one may be lower. Also relaxed: Sr–Ti (3.39 Å), 0.29 eV higher."]}, "run_times": {"this_property": ["The learned potential PET-OMat, relaxations of a supercell with an antisite pair (80 atoms, 2 defect positions): 2.1 min on 16 vCPUs (AMD EPYC).", "r²SCAN relaxation in a fixed cell, 3 runs (80 atoms, 2×2×2 k-mesh): from 33 s (6 steps) to 48 s (7 steps) on 16 vCPUs (AMD EPYC), summing to 1.9 min.", "r²SCAN single point, 6 runs (80 atoms): from 33 s to 46 s (both of those: 2×2×2 k-mesh, spin-polarised) on 16 vCPUs (AMD EPYC), summing to 3.7 min.", "r²SCAN single point, 2 runs (5 atoms): 5 s (128 k-points) and 6 s (256 k-points) on 4 vCPUs (AMD EPYC).", "Together these used 2.1 vCPU-hours.", "Its runs, timed or not, include those on the perfect crystal."]}}